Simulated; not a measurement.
{"formula": "BaAu2SnBi", "space_group": "I-4m2", "property": "optical response and colour of a metal", "method": {"name": "r²SCAN+rVV10", "program": "dft", "known_error": "In our tests on 21 metals, its reflectance near 633 nm missed the measured one by 4 percentage points in the median, but by 19 to 28 in copper, TiN and AuAl₂, and in an earlier test by 38 in VN."}, "notes": ["The spectrum is that of independent particles, without local fields or spin–orbit coupling. The free electrons' damping isn't calculated, but taken as 0.1 eV. The transitions between bands are smeared by 0.1 eV, and their lifetimes, which would smooth peaks and dips, are left out.", "A reflectance is a flat surface's at normal incidence, and the colour is that of its mirror reflection in daylight. They and ε are means over polarisations. The film is free-standing and has that mean ε, and the sunlight is AM1.5G. The sphere is far smaller than the wavelength, and a value for a range is a mean over photon energy. The dip is the lowest clear local minimum from 390 to 750 nm, and its place is only rough.", "r²SCAN+rVV10 puts the filled d bands of Au too high, so any transitions from them begin too low, in a true metal by some tenths of an eV.", "The lowest plasmon is taken as the first energy at which ε₁ rises through zero with an ε₂ under 2, or under 5 if that zero is sharp. The strongest peak of energy loss can lie far higher. Over 8 eV ε₁ often grazes zero, so the plasmon can be many eV wide, and another zero could have counted. Its energy hasn't been tested against measurement."], "values": {"unscreened_plasma_energy_of_free_electrons_eV": 4.12, "least_unscreened_plasma_energy_over_polarisations_eV": 3.23, "polarisation_of_plasmon_and_onset": "across c", "lowest_plasmon_eV": 11.22, "interband_onset_eV": null, "reflectance_percent": {"450 nm": 42, "550 nm": 50, "633 nm": 64, "650 nm": 65}, "permittivity_at_633_nm": {"ε1": -5.3, "ε2": 8.1}, "dip_in_reflectance": {"wavelength_nm": 420, "reflectance_percent": 40}, "interband_ε2": {"0.5 eV": 96, "0.75 eV": 56, "1 eV": 30, "1.25 eV": 19, "1.5 eV": 15, "2 eV": 7.7, "3 eV": 11, "5 eV": 6.9}, "plasmonic_quality_−ε1/ε2_at_633_nm": 0.65, "colour_CIELAB": {"L*": 77, "a*": 7, "b*": 11, "C*": 13}, "sunlight_absorbed_by_an_opaque_piece_percent": 37, "daylight_through_a_10_nm_film_percent": 44, "width_of_hyperbolic_range_eV": 0.0, "absorption_of_a_small_sphere_in_water_um2_per_um3": {"400 to 700 nm": 24, "700 to 1350 nm": 4.2}, "mean_interband_ε2_from_800_to_2500_nm": 39}, "structure": {"cell": {"a": 4.757, "c": 12.08}, "sites": [["Ba", "2a", 0, 0, 0], ["Au", "4e", 0, 0, 0.3881], ["Sn", "2c", 0, 0.5, 0.25], ["Bi", "2d", 0, 0.5, 0.75]], "relaxed_in": "r²SCAN+rVV10", "starting_structure": "a calculated one from the Alexandria database"}, "ground_state": {"method": "r²SCAN+rVV10", "program": "dft", "energy_above_hull_meV_per_atom": 68, "magnetic_order": "none"}, "notes_on_the_results": {"notes": ["The free electrons' plasma energy is 4.12 eV (4.5 across c and 3.2 along c). The plasmon is given for light polarised across c, where the crystal conducts best. That polarisation's ε₁ first rises through zero at 2.86 eV, but with an ε₂ of 8.0 that is too damped to count as a plasmon. The lowest zero that is sharp, or has little loss, is the plasmon at 11.22 eV.", "Up to 8 eV, the mean ε₂ of the transitions between bands has a local peak of 12 at 3.6 eV. For light polarised across c, the ε₂ of the transitions between bands is already over 1 at 0.3 eV, the lowest energy that is looked at, so no onset is given. A clear window, in which it stays under 1 just above the plasmon, is looked for only where the plasmon lies under 5 eV.", "At 633 nm, by axis, ε is −10 + 6.2i across c and 4.9 + 12i along c. Depending on the polarisation, it reflects 75% across c and 40% along c, a contrast of 35 points.", "The absorption of a small sphere of it in water has no strong, clear peak between 0.5 and 5 eV, but rises to 78 μm² per μm³ by 5 eV. The sphere's plasmon needs ε₁ near −3.5 and a small ε₂.", "From 0.83 eV to 2.86 eV, ε₁ is negative for one polarisation and positive for another, and that is the widest of several such stretches. But to count as hyperbolic it has to be larger in size than ε₂ in both, and no such range is 0.05 eV wide. Within that stretch it comes nearest at 2.16 eV, where ε is −5.8 + 5.7i across c and 7.8 + 13i along c.", "The remaining notes are on the crystal's structure and ground state.", "The crystal lies 68 meV per atom above another structure of this formula, one built by analogy with a form of BaPt₂SnBi, in space group P2_1/m."]}, "run_times": {"this_property": ["r²SCAN+rVV10 single point with independent-particle optics (5 atoms, 512 k-points, 82 bands, k·p interpolation between the k-points): 88 s on 4 vCPUs (Intel Xeon)."]}}